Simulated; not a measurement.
{"formula": "Cs5AuPoO2", "space_group": "P4/mmm", "property": "electric field gradients and quadrupole couplings", "method": {"name": "r²SCAN+rVV10", "program": "dft", "known_error": "These runs use's own PAW data, which differ from the ground state's."}, "notes": ["The gradients are for atoms at rest. Vzz is the tensor's principal value of largest size. A coupling is the size of eQVzz/h, for the isotope's tabulated quadrupole moment Q (Stone, IAEA, INDC(NDS)-0833, 2021). A site's number counts its element's sites in the structure's order.", "Spin–orbit coupling is left out, which can move the gradients at and beside Au and Po. In our tests it moved some heavy elements' by next to nothing, and Bi's in Bi₂Se₃ by over half.", "We haven't compared a gradient at Po with measurement, so the known error doesn't cover it.", "The remaining notes are on the crystal's structure and ground state.", "Nearly all the compounds of Po from which the hull is built are copies of like elements' compounds, so a missing competing phase is likelier than usual.", "In our tests on compounds of Rh, Ir, Pd, Pt or Au with oxygen or a halogen, the gap in r²SCAN+rVV10 was typically 30 to 50% narrower than HSE06's, which may itself be too wide."], "values": {"sites": {"Cs1": {"Vzz_1e21_V_per_m2": -17.3, "asymmetry": 0.0, "isotope": "133Cs", "quadrupole_coupling_size_MHz": 1.44, "highest_NQR_line_MHz": 0.308}, "Cs2": {"Vzz_1e21_V_per_m2": -21.8, "asymmetry": 0.07, "isotope": "133Cs", "quadrupole_coupling_size_MHz": 1.81, "highest_NQR_line_MHz": 0.388}, "Au": {"Vzz_1e21_V_per_m2": -61.4, "asymmetry": 0.0, "Vzz_axis": "along c (towards a neighbouring O)", "isotope": "197Au", "quadrupole_coupling_size_MHz": 813, "highest_NQR_line_MHz": 406}, "Po": {"Vzz_1e21_V_per_m2": 3.19, "asymmetry": 0.0}, "O": {"Vzz_1e21_V_per_m2": 11.0, "asymmetry": 0.0, "isotope": "17O", "quadrupole_coupling_size_MHz": 6.79, "highest_NQR_line_MHz": 2.04}}}, "structure": {"cell": {"a": 5.954, "c": 9.752}, "sites": [["Cs", "1a", 0, 0, 0], ["Cs", "4i", 0, 0.5, 0.2734], ["Au", "1b", 0, 0, 0.5], ["Po", "1c", 0.5, 0.5, 0], ["O", "2g", 0, 0, 0.2947]], "relaxed_in": "r²SCAN+rVV10", "starting_structure": "a guess, made by putting other elements into another crystal's structure, with its cell estimated from like compounds, by learned potentials and a fit to DFT's volumes"}, "ground_state": {"method": "r²SCAN+rVV10", "program": "dft", "energy_above_hull_meV_per_atom": 0, "magnetic_order": "none"}, "notes_on_the_results": {"notes": ["By Löwdin's projections in the DFT code, Au's d orbitals hold 9.44 electrons, and dxy + dx²−y² − (dxz + dyz)/2 − dz² is +0.42, with z along the axis of Vzz. These counts move charge from anions to cations, so they compare only between sites with like neighbours, and to about 0.03 electron. A positive imbalance makes Vzz more positive, but uneven p orbitals, which aren't counted, often outweigh it.", "The gradient at Au is less sure than the known error says. Those of linear gold(I) were 11 to 38% too small, and those of square-planar gold(III) up to 1.9 mm/s off, most of all where the measured one is near zero."]}, "run_times": {"this_property": ["r²SCAN+rVV10 single point with electric field gradients (9 atoms, 128 k-points): 14 s on 4 vCPUs (Intel Xeon).", "r²SCAN+rVV10 single point (9 atoms, 128 k-points): 56 s on 4 vCPUs (Intel Xeon).", "Together these used 4.7 vCPU-minutes."]}}